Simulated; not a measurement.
{"series": "XPS lines: the passivants of one bond (at C155–C169, one of the stack's own C–C bonds) in a stack of SiO₂ on the polar faces of 4H-SiC (model 4), by the passivant", "what_changes": "the passivant. The atom with the hole differs too, as each member says", "about": "These values are gathered from the members' own records, and the series may have further members that aren't given here. A pair of members is compared in the methods that have both. The methods disagree on it if two put it in opposite orders, each by more than any stated margin, and it's otherwise too close to tell if one is within that margin. Signs are counted likewise. A percentage is null where the mean size is within the margin. Agreement between methods doesn't show that they're right.", "quantities": [{"quantity": "the added atom's F 1s binding energy from the valence edge of 4H-SiC, in eV, with the defect in charge +1", "methods_and_checks": ["XPS binding energies by ΔSCF in VASP 6.6.1, with plane waves to 420 eV and PAW potentials, in the screened hybrid HSE06, the meta-GGA r²SCAN and the GGA PBEsol, each self-consistent. A binding energy is the total energy with one core electron taken from one atom, less the ground state's, with the atoms held. The valence electrons relax about the hole. The hole is spherical and has no spin, and the other core electrons are frozen, so there are no multiplets, spin–orbit splittings, satellites or widths. The structures were relaxed beforehand in our DFT code's HSE06. The runs have the one k-point (¼, ¼, ¼). The electron leaves the cell, and the hole's periodic images are removed by this study's own solution of Komsa and Pasquarello's model, with the layers' calculated optical permittivities. That leaves a lone hole at its nearest interface, with the thick layer on each side going on for ever, and with any layer of under 8.5 Å between them as it is. No layer has free carriers. The defect has the lowest form that a search found near its site, from starts that were built by rule or proposed by learned potentials. It's named as it was built, and its bonds show what it became. Only a few of the added and near atoms have a hole. Most near ones were picked for a bond to an added atom or for the largest change of their potential in our DFT code, so they aren't typical. Each charge has the spin that a search for lower electronic states found in our DFT code, and keeps it with the hole. Of the charges that stayed at the defect, those given are up to three that HSE06 has lowest as the Fermi level crosses the gap of 4H-SiC, with the one at its top, and the neutral one of a bare O vacancy. None under −4 was tried, and those over +4 only for some impurities and added protons. The defect's own images are removed by that model too, with static permittivities, and its cell is lined up with the clean stack at the far atoms. Each binding energy is calculated as a difference from the same line in a gas, and put on an absolute scale by the measured F 1s at 694.23 eV in HF (as given in Huang, J. Chem. Theory Comput., 20, 7990, 2024). A shift uses no measured value. The valence edge of 4H-SiC is its bulk's, at the layer's middle in the clean stack, in each functional's own bands, and a crystal's includes spin–orbit coupling. Its distance from this cell's last filled level is our DFT code's, with r²SCAN's for PBEsol. A measurement from the Fermi level is higher by that level's height over the edge. Against measurements, this study's HSE06 values (r²SCAN's at metals) were off on average by 0.32 eV (28.4%) in 55 shifts of atoms at interfaces or defects (with the right sign in 50 of the 51 of 0.3 eV or more), 0.33 eV (12.1%) in 16 shifts between layers (with the right sign in 16 of the 16 of 0.3 eV or more) and 0.42 eV (42% of a typical shift of 1 eV) in 38 lines counted from another element's or from a metal's Fermi level. Our marks are 25% with nine right signs in ten for each of the first two groups, and 0.5 eV for the third. By those, the first misses. Without GeO₂'s values, whose miss led us to change Ge's PAW file, the first group was 0.29 eV (26.6%) off, and the first misses. 49 more measured values have no calculated one. A measured peak's assignment to a bonding is itself often inferred, and some were measured on another shell, as Ga's and Ge's 3d. As a test of the frozen core, HSE06's shifts between gas molecules were set against all-electron ΔSCF in PySCF: F 1s was, on average over 9 shifts, 0.05 eV (3%) off, mostly too large. Each value is one atom's, in one small model, and atoms of one bonding differ by a few tenths of an eV in a glass. The core is frozen but for the hole."], "members": [{"member": "one of the stack's own C–C bonds, with 2 F, 0.1 Å into the 4H-SiC from interface 1: F281, added, with bonds to one Si", "note": "With the defect in charge +1, the passivant has left the defect's own atoms, and bonds to Si172 and H183; the named bond is still whole, and another has broken; the stack's own bond C169–H183 has broken.", "HSE06": 684.58}, {"member": "one of the stack's own C–C bonds, with 2 F, 0.1 Å into the 4H-SiC from interface 1: F282, added, with bonds to one H", "note": "With the defect in charge +1, the passivant has left the defect's own atoms, and bonds to Si172 and H183; the named bond is still whole, and another has broken; the stack's own bond C169–H183 has broken.", "HSE06": 684.63, "r²SCAN": 685.15, "PBEsol": 685.18}, {"member": "one of the stack's own C–C bonds, with F, 0.2 Å into the 4H-SiC from interface 1: F281, added, with bonds to one H", "note": "With the defect in charge +1, the passivant has left the defect's own atoms, and bonds to H183; the named bond is still whole, and another has broken; the stack's own bond C169–H183 has broken.", "HSE06": 684.77, "r²SCAN": 685.28, "PBEsol": 685.28}], "agreement": {"margin": 0.1, "all methods": {"on_each_member's_sign": {"agree": 2, "disagree": 0}, "on_each_pair's_order": {"agree": 0, "disagree": 0, "too_close_to_tell": 1}}, "r²SCAN against HSE06": {"on_each_member's_sign": {"agree": 2, "disagree": 0}, "on_each_pair's_order": {"agree": 1, "disagree": 0}, "mean_difference": 0.515, "mean_absolute_difference_as_percent_of_the_mean_size": 0.1, "mean_absolute_difference_in_changes_between_members_as_percent_of_their_mean_size": 7.1}, "PBEsol against HSE06": {"on_each_member's_sign": {"agree": 2, "disagree": 0}, "on_each_pair's_order": {"agree": 0, "disagree": 0, "too_close_to_tell": 1}, "mean_difference": 0.53, "mean_absolute_difference_as_percent_of_the_mean_size": 0.1, "mean_absolute_difference_in_changes_between_members_as_percent_of_their_mean_size": 28.6}}}, {"quantity": "the change that the defect makes in an atom's C 1s binding energy, in eV, with the defect in charge 0", "methods_and_checks": ["XPS binding energies by ΔSCF in VASP 6.6.1, with plane waves to 420 eV and PAW potentials, in the screened hybrid HSE06, the meta-GGA r²SCAN and the GGA PBEsol, each self-consistent. A binding energy is the total energy with one core electron taken from one atom, less the ground state's, with the atoms held. The valence electrons relax about the hole. The hole is spherical and has no spin, and the other core electrons are frozen, so there are no multiplets, spin–orbit splittings, satellites or widths. The structures were relaxed beforehand in our DFT code's HSE06. The runs have the one k-point (¼, ¼, ¼). The electron leaves the cell, and the hole's periodic images are removed by this study's own solution of Komsa and Pasquarello's model, with the layers' calculated optical permittivities. That leaves a lone hole at its nearest interface, with the thick layer on each side going on for ever, and with any layer of under 8.5 Å between them as it is. No layer has free carriers. The defect has the lowest form that a search found near its site, from starts that were built by rule or proposed by learned potentials. It's named as it was built, and its bonds show what it became. Only a few of the added and near atoms have a hole. Most near ones were picked for a bond to an added atom or for the largest change of their potential in our DFT code, so they aren't typical. Each charge has the spin that a search for lower electronic states found in our DFT code, and keeps it with the hole. Of the charges that stayed at the defect, those given are up to three that HSE06 has lowest as the Fermi level crosses the gap of 4H-SiC, with the one at its top, and the neutral one of a bare O vacancy. None under −4 was tried, and those over +4 only for some impurities and added protons. The defect's own images are removed by that model too, with static permittivities, and its cell is lined up with the clean stack at the far atoms. Each binding energy is calculated as a difference from the same line in a gas, and put on an absolute scale by the measured C 1s at 290.91 eV in CH₄ (as given in Huang, J. Chem. Theory Comput., 20, 7990, 2024). A shift uses no measured value. The valence edge of 4H-SiC is its bulk's, at the layer's middle in the clean stack, in each functional's own bands, and a crystal's includes spin–orbit coupling. Its distance from this cell's last filled level is our DFT code's, with r²SCAN's for PBEsol. A measurement from the Fermi level is higher by that level's height over the edge. Against measurements, this study's HSE06 values (r²SCAN's at metals) were off on average by 0.32 eV (28.4%) in 55 shifts of atoms at interfaces or defects (with the right sign in 50 of the 51 of 0.3 eV or more), 0.33 eV (12.1%) in 16 shifts between layers (with the right sign in 16 of the 16 of 0.3 eV or more) and 0.42 eV (42% of a typical shift of 1 eV) in 38 lines counted from another element's or from a metal's Fermi level. Our marks are 25% with nine right signs in ten for each of the first two groups, and 0.5 eV for the third. By those, the first misses. Without GeO₂'s values, whose miss led us to change Ge's PAW file, the first group was 0.29 eV (26.6%) off, and the first misses. 49 more measured values have no calculated one. A measured peak's assignment to a bonding is itself often inferred, and some were measured on another shell, as Ga's and Ge's 3d. As a test of the frozen core, HSE06's shifts between gas molecules were set against all-electron ΔSCF in PySCF: C 1s was, on average over 6 shifts, 0.09 eV (2%) off, mostly too large. Each value is one atom's, in one small model, and atoms of one bonding differ by a few tenths of an eV in a glass. The core is frozen but for the hole."], "members": [{"member": "one of the stack's own C–C bonds, with 2 F, 0.4 Å into the 4H-SiC from interface 1: C155, 1.2 Å from the defect's centre, with bonds to two Si, one C and one H", "note": "With the defect in charge 0, the named bond is still whole, and another has broken; the stack's own bond C169–H183 has broken.", "HSE06": -0.31, "r²SCAN": -0.26, "PBEsol": -0.32}, {"member": "one of the stack's own C–C bonds, with 2 F, 0.4 Å into the 4H-SiC from interface 1: C169, bonded to the added F, with bonds to three C and one F", "note": "With the defect in charge 0, the named bond is still whole, and another has broken; the stack's own bond C169–H183 has broken.", "HSE06": 1.89, "r²SCAN": 1.84, "PBEsol": 1.79}, {"member": "one of the stack's own C–C bonds, with 2 H, 0.6 Å into the 4H-SiC from interface 1: C153, bonded to the added H, with bonds to three Si and one H", "note": "With the defect in charge 0, the named bond is still whole, and another has broken.", "HSE06": -1.01, "r²SCAN": -0.95, "PBEsol": -0.96}, {"member": "one of the stack's own C–C bonds, with 2 H, 0.6 Å into the 4H-SiC from interface 1: C155, 1.3 Å from the defect's centre, with bonds to three Si and one C", "note": "With the defect in charge 0, the named bond is still whole, and another has broken.", "HSE06": -0.03, "r²SCAN": -0.01, "PBEsol": -0.02}, {"member": "one of the stack's own C–C bonds, with 2 H, 0.6 Å into the 4H-SiC from interface 1: C169, bonded to the added H, with bonds to two C and two H", "note": "With the defect in charge 0, the named bond is still whole, and another has broken.", "HSE06": -0.48, "r²SCAN": -0.44, "PBEsol": -0.46}, {"member": "one of the stack's own C–C bonds, with H, 1.0 Å into the 4H-SiC from interface 1: C153, bonded to the added H, with bonds to three Si and one H", "note": "With the defect in charge 0, the passivant has left the defect's own atoms, and bonds to C153; the named bond is still whole, and another has broken.", "HSE06": -1.02, "r²SCAN": -0.96, "PBEsol": -0.98}, {"member": "one of the stack's own C–C bonds, with H, 1.0 Å into the 4H-SiC from interface 1: C155, 1.2 Å from the defect's centre, with bonds to three Si and one C", "note": "With the defect in charge 0, the passivant has left the defect's own atoms, and bonds to C153; the named bond is still whole, and another has broken.", "HSE06": 0.08, "r²SCAN": 0.1, "PBEsol": 0.09}, {"member": "one of the stack's own C–C bonds, with NH, 0.1 Å into the 4H-SiC from interface 1: C155, 1.5 Å from the defect's centre, with bonds to three Si and one C", "note": "With the defect in charge 0, the named bond is still whole, and another has broken; the stack's own bond C169–H183 has broken.", "HSE06": -0.09, "r²SCAN": -0.1, "PBEsol": -0.09}, {"member": "one of the stack's own C–C bonds, with NH, 0.1 Å into the 4H-SiC from interface 1: C169, bonded to the added N, with bonds to three C and one N", "note": "With the defect in charge 0, the named bond is still whole, and another has broken; the stack's own bond C169–H183 has broken.", "HSE06": 0.89, "r²SCAN": 0.86, "PBEsol": 0.87}, {"member": "one of the stack's own C–C bonds, with O, 0.5 Å into the 4H-SiC from interface 1: C155, 1.3 Å from the defect's centre, with bonds to three Si and one C", "note": "With the defect in charge 0, the named bond is still whole, and another has broken; the stack's own bond C169–H183 has broken.", "HSE06": -0.06, "r²SCAN": -0.06, "PBEsol": -0.07}, {"member": "one of the stack's own C–C bonds, with O, 0.5 Å into the 4H-SiC from interface 1: C169, bonded to the added O, with bonds to three C and one O", "note": "With the defect in charge 0, the named bond is still whole, and another has broken; the stack's own bond C169–H183 has broken.", "HSE06": 1.5, "r²SCAN": 1.46, "PBEsol": 1.45}], "agreement": {"margin": 0.1, "all methods": {"on_each_member's_sign": {"agree": 7, "disagree": 0, "too_close_to_tell": 4}, "on_each_pair's_order": {"agree": 51, "disagree": 0, "too_close_to_tell": 4}}, "r²SCAN against HSE06": {"on_each_member's_sign": {"agree": 7, "disagree": 0, "too_close_to_tell": 4}, "on_each_pair's_order": {"agree": 51, "disagree": 0, "too_close_to_tell": 4}, "mean_difference": 0.0109, "mean_absolute_difference_as_percent_of_the_mean_size": 5.2, "mean_absolute_difference_in_changes_between_members_as_percent_of_their_mean_size": 4.4}, "PBEsol against HSE06": {"on_each_member's_sign": {"agree": 7, "disagree": 0, "too_close_to_tell": 4}, "on_each_pair's_order": {"agree": 51, "disagree": 0, "too_close_to_tell": 4}, "mean_difference": -0.00545, "mean_absolute_difference_as_percent_of_the_mean_size": 4.3, "mean_absolute_difference_in_changes_between_members_as_percent_of_their_mean_size": 4.4}}}, {"quantity": "the change that the defect makes in an atom's C 1s binding energy, in eV, with the defect in charge +2", "methods_and_checks": ["XPS binding energies by ΔSCF in VASP 6.6.1, with plane waves to 420 eV and PAW potentials, in the screened hybrid HSE06, the meta-GGA r²SCAN and the GGA PBEsol, each self-consistent. A binding energy is the total energy with one core electron taken from one atom, less the ground state's, with the atoms held. The valence electrons relax about the hole. The hole is spherical and has no spin, and the other core electrons are frozen, so there are no multiplets, spin–orbit splittings, satellites or widths. The structures were relaxed beforehand in our DFT code's HSE06. The runs have the one k-point (¼, ¼, ¼). The electron leaves the cell, and the hole's periodic images are removed by this study's own solution of Komsa and Pasquarello's model, with the layers' calculated optical permittivities. That leaves a lone hole at its nearest interface, with the thick layer on each side going on for ever, and with any layer of under 8.5 Å between them as it is. No layer has free carriers. The defect has the lowest form that a search found near its site, from starts that were built by rule or proposed by learned potentials. It's named as it was built, and its bonds show what it became. Only a few of the added and near atoms have a hole. Most near ones were picked for a bond to an added atom or for the largest change of their potential in our DFT code, so they aren't typical. Each charge has the spin that a search for lower electronic states found in our DFT code, and keeps it with the hole. Of the charges that stayed at the defect, those given are up to three that HSE06 has lowest as the Fermi level crosses the gap of 4H-SiC, with the one at its top, and the neutral one of a bare O vacancy. None under −4 was tried, and those over +4 only for some impurities and added protons. The defect's own images are removed by that model too, with static permittivities, and its cell is lined up with the clean stack at the far atoms. Each binding energy is calculated as a difference from the same line in a gas, and put on an absolute scale by the measured C 1s at 290.91 eV in CH₄ (as given in Huang, J. Chem. Theory Comput., 20, 7990, 2024). A shift uses no measured value. The valence edge of 4H-SiC is its bulk's, at the layer's middle in the clean stack, in each functional's own bands, and a crystal's includes spin–orbit coupling. Its distance from this cell's last filled level is our DFT code's, with r²SCAN's for PBEsol. A measurement from the Fermi level is higher by that level's height over the edge. Against measurements, this study's HSE06 values (r²SCAN's at metals) were off on average by 0.32 eV (28.4%) in 55 shifts of atoms at interfaces or defects (with the right sign in 50 of the 51 of 0.3 eV or more), 0.33 eV (12.1%) in 16 shifts between layers (with the right sign in 16 of the 16 of 0.3 eV or more) and 0.42 eV (42% of a typical shift of 1 eV) in 38 lines counted from another element's or from a metal's Fermi level. Our marks are 25% with nine right signs in ten for each of the first two groups, and 0.5 eV for the third. By those, the first misses. Without GeO₂'s values, whose miss led us to change Ge's PAW file, the first group was 0.29 eV (26.6%) off, and the first misses. 49 more measured values have no calculated one. A measured peak's assignment to a bonding is itself often inferred, and some were measured on another shell, as Ga's and Ge's 3d. As a test of the frozen core, HSE06's shifts between gas molecules were set against all-electron ΔSCF in PySCF: C 1s was, on average over 6 shifts, 0.09 eV (2%) off, mostly too large. Each value is one atom's, in one small model, and atoms of one bonding differ by a few tenths of an eV in a glass. The core is frozen but for the hole."], "members": [{"member": "one of the stack's own C–C bonds, with 2 H, 0.1 Å into the 4H-SiC from interface 1: C153, 3.2 Å from the defect's centre, with bonds to three Si and one C", "note": "With the defect in charge +2, the named bond is still whole, and another has broken; the stack's own bond C169–H183 has broken.", "HSE06": 0.81, "r²SCAN": 0.79, "PBEsol": 0.73}, {"member": "one of the stack's own C–C bonds, with 2 H, 0.1 Å into the 4H-SiC from interface 1: C155, 1.2 Å from the defect's centre, with bonds to three Si and one C", "note": "With the defect in charge +2, the named bond is still whole, and another has broken; the stack's own bond C169–H183 has broken.", "HSE06": 1.11, "r²SCAN": 1.09, "PBEsol": 1.02}, {"member": "one of the stack's own C–C bonds, with 2 H, 0.1 Å into the 4H-SiC from interface 1: C169, bonded to the added H, with bonds to three C and one H", "note": "With the defect in charge +2, the named bond is still whole, and another has broken; the stack's own bond C169–H183 has broken.", "HSE06": 0.95, "r²SCAN": 0.94, "PBEsol": 0.87}, {"member": "one of the stack's own C–C bonds, with O, 0.9 Å into the 4H-SiC from interface 1: C155, 1.1 Å from the defect's centre, with bonds to two C and one H", "note": "With the defect in charge +2, the passivant has left the defect's own atoms, and bonds to Si140, Si172 and Si173; the named bond is still whole, and another has broken; C155 lies 2.2 Å from its own site in the clean stack; the stack's own bond C169–H183 has broken.", "HSE06": 2.2}], "agreement": {"margin": 0.1, "all methods": {"on_each_member's_sign": {"agree": 3, "disagree": 0}, "on_each_pair's_order": {"agree": 3, "disagree": 0}}, "r²SCAN against HSE06": {"on_each_member's_sign": {"agree": 3, "disagree": 0}, "on_each_pair's_order": {"agree": 3, "disagree": 0}, "mean_difference": -0.0167, "mean_absolute_difference_as_percent_of_the_mean_size": 1.7, "mean_absolute_difference_in_changes_between_members_as_percent_of_their_mean_size": 3.3}, "PBEsol against HSE06": {"on_each_member's_sign": {"agree": 3, "disagree": 0}, "on_each_pair's_order": {"agree": 3, "disagree": 0}, "mean_difference": -0.0833, "mean_absolute_difference_as_percent_of_the_mean_size": 8.7, "mean_absolute_difference_in_changes_between_members_as_percent_of_their_mean_size": 3.3}}}, {"quantity": "the change that the defect makes in an atom's O 1s binding energy, in eV, with the defect in charge 0", "methods_and_checks": ["XPS binding energies by ΔSCF in VASP 6.6.1, with plane waves to 420 eV and PAW potentials, in the screened hybrid HSE06, the meta-GGA r²SCAN and the GGA PBEsol, each self-consistent. A binding energy is the total energy with one core electron taken from one atom, less the ground state's, with the atoms held. The valence electrons relax about the hole. The hole is spherical and has no spin, and the other core electrons are frozen, so there are no multiplets, spin–orbit splittings, satellites or widths. The structures were relaxed beforehand in our DFT code's HSE06. The runs have the one k-point (¼, ¼, ¼). The electron leaves the cell, and the hole's periodic images are removed by this study's own solution of Komsa and Pasquarello's model, with the layers' calculated optical permittivities. That leaves a lone hole at its nearest interface, with the thick layer on each side going on for ever, and with any layer of under 8.5 Å between them as it is. No layer has free carriers. The defect has the lowest form that a search found near its site, from starts that were built by rule or proposed by learned potentials. It's named as it was built, and its bonds show what it became. Only a few of the added and near atoms have a hole. Most near ones were picked for a bond to an added atom or for the largest change of their potential in our DFT code, so they aren't typical. Each charge has the spin that a search for lower electronic states found in our DFT code, and keeps it with the hole. Of the charges that stayed at the defect, those given are up to three that HSE06 has lowest as the Fermi level crosses the gap of 4H-SiC, with the one at its top, and the neutral one of a bare O vacancy. None under −4 was tried, and those over +4 only for some impurities and added protons. The defect's own images are removed by that model too, with static permittivities, and its cell is lined up with the clean stack at the far atoms. Each binding energy is calculated as a difference from the same line in a gas, and put on an absolute scale by the measured O 1s at 539.9 eV in H₂O (as given in Huang, J. Chem. Theory Comput., 20, 7990, 2024). A shift uses no measured value. The valence edge of 4H-SiC is its bulk's, at the layer's middle in the clean stack, in each functional's own bands, and a crystal's includes spin–orbit coupling. Its distance from this cell's last filled level is our DFT code's, with r²SCAN's for PBEsol. A measurement from the Fermi level is higher by that level's height over the edge. Against measurements, this study's HSE06 values (r²SCAN's at metals) were off on average by 0.32 eV (28.4%) in 55 shifts of atoms at interfaces or defects (with the right sign in 50 of the 51 of 0.3 eV or more), 0.33 eV (12.1%) in 16 shifts between layers (with the right sign in 16 of the 16 of 0.3 eV or more) and 0.42 eV (42% of a typical shift of 1 eV) in 38 lines counted from another element's or from a metal's Fermi level. Our marks are 25% with nine right signs in ten for each of the first two groups, and 0.5 eV for the third. By those, the first misses. Without GeO₂'s values, whose miss led us to change Ge's PAW file, the first group was 0.29 eV (26.6%) off, and the first misses. 49 more measured values have no calculated one. A measured peak's assignment to a bonding is itself often inferred, and some were measured on another shell, as Ga's and Ge's 3d. Of the shifts in the first two groups, O's 12 were 0.50 eV (32.1%) off. As a test of the frozen core, HSE06's shifts between gas molecules were set against all-electron ΔSCF in PySCF: O 1s was, on average over 15 shifts, 0.02 eV (1%) off. Each value is one atom's, in one small model, and atoms of one bonding differ by a few tenths of an eV in a glass. The core is frozen but for the hole."], "members": [{"member": "one of the stack's own C–C bonds, with 2 H, 0.6 Å into the 4H-SiC from interface 1: O267, 4.9 Å from the defect's centre, with bonds to two Si", "note": "With the defect in charge 0, the named bond is still whole, and another has broken.", "HSE06": 0.0, "r²SCAN": 0.0, "PBEsol": 0.0}, {"member": "one of the stack's own C–C bonds, with H, 1.0 Å into the 4H-SiC from interface 1: O233, 3.1 Å from the defect's centre, with bonds to two Si", "note": "With the defect in charge 0, the passivant has left the defect's own atoms, and bonds to C153; the named bond is still whole, and another has broken.", "HSE06": 0.05, "r²SCAN": 0.05, "PBEsol": 0.04}], "agreement": {"margin": 0.1, "all methods": {"on_each_member's_sign": {"agree": 0, "disagree": 0, "too_close_to_tell": 2}, "on_each_pair's_order": {"agree": 0, "disagree": 0, "too_close_to_tell": 1}}, "r²SCAN against HSE06": {"on_each_member's_sign": {"agree": 0, "disagree": 0, "too_close_to_tell": 2}, "on_each_pair's_order": {"agree": 0, "disagree": 0, "too_close_to_tell": 1}, "mean_difference": 0.0, "mean_absolute_difference_as_percent_of_the_mean_size": null, "mean_absolute_difference_in_changes_between_members_as_percent_of_their_mean_size": null}, "PBEsol against HSE06": {"on_each_member's_sign": {"agree": 0, "disagree": 0, "too_close_to_tell": 2}, "on_each_pair's_order": {"agree": 0, "disagree": 0, "too_close_to_tell": 1}, "mean_difference": -0.005, "mean_absolute_difference_as_percent_of_the_mean_size": null, "mean_absolute_difference_in_changes_between_members_as_percent_of_their_mean_size": null}}}, {"quantity": "the change that the defect makes in an atom's C 1s binding energy, in eV, with the defect in charge +1", "methods_and_checks": ["XPS binding energies by ΔSCF in VASP 6.6.1, with plane waves to 420 eV and PAW potentials, in the screened hybrid HSE06, the meta-GGA r²SCAN and the GGA PBEsol, each self-consistent. A binding energy is the total energy with one core electron taken from one atom, less the ground state's, with the atoms held. The valence electrons relax about the hole. The hole is spherical and has no spin, and the other core electrons are frozen, so there are no multiplets, spin–orbit splittings, satellites or widths. The structures were relaxed beforehand in our DFT code's HSE06. The runs have the one k-point (¼, ¼, ¼). The electron leaves the cell, and the hole's periodic images are removed by this study's own solution of Komsa and Pasquarello's model, with the layers' calculated optical permittivities. That leaves a lone hole at its nearest interface, with the thick layer on each side going on for ever, and with any layer of under 8.5 Å between them as it is. No layer has free carriers. The defect has the lowest form that a search found near its site, from starts that were built by rule or proposed by learned potentials. It's named as it was built, and its bonds show what it became. Only a few of the added and near atoms have a hole. Most near ones were picked for a bond to an added atom or for the largest change of their potential in our DFT code, so they aren't typical. Each charge has the spin that a search for lower electronic states found in our DFT code, and keeps it with the hole. Of the charges that stayed at the defect, those given are up to three that HSE06 has lowest as the Fermi level crosses the gap of 4H-SiC, with the one at its top, and the neutral one of a bare O vacancy. None under −4 was tried, and those over +4 only for some impurities and added protons. The defect's own images are removed by that model too, with static permittivities, and its cell is lined up with the clean stack at the far atoms. Each binding energy is calculated as a difference from the same line in a gas, and put on an absolute scale by the measured C 1s at 290.91 eV in CH₄ (as given in Huang, J. Chem. Theory Comput., 20, 7990, 2024). A shift uses no measured value. The valence edge of 4H-SiC is its bulk's, at the layer's middle in the clean stack, in each functional's own bands, and a crystal's includes spin–orbit coupling. Its distance from this cell's last filled level is our DFT code's, with r²SCAN's for PBEsol. A measurement from the Fermi level is higher by that level's height over the edge. Against measurements, this study's HSE06 values (r²SCAN's at metals) were off on average by 0.32 eV (28.4%) in 55 shifts of atoms at interfaces or defects (with the right sign in 50 of the 51 of 0.3 eV or more), 0.33 eV (12.1%) in 16 shifts between layers (with the right sign in 16 of the 16 of 0.3 eV or more) and 0.42 eV (42% of a typical shift of 1 eV) in 38 lines counted from another element's or from a metal's Fermi level. Our marks are 25% with nine right signs in ten for each of the first two groups, and 0.5 eV for the third. By those, the first misses. Without GeO₂'s values, whose miss led us to change Ge's PAW file, the first group was 0.29 eV (26.6%) off, and the first misses. 49 more measured values have no calculated one. A measured peak's assignment to a bonding is itself often inferred, and some were measured on another shell, as Ga's and Ge's 3d. As a test of the frozen core, HSE06's shifts between gas molecules were set against all-electron ΔSCF in PySCF: C 1s was, on average over 6 shifts, 0.09 eV (2%) off, mostly too large. Each value is one atom's, in one small model, and atoms of one bonding differ by a few tenths of an eV in a glass. The core is frozen but for the hole."], "members": [{"member": "one of the stack's own C–C bonds, with F, 0.2 Å into the 4H-SiC from interface 1: C155, 1.6 Å from the defect's centre, with bonds to three Si and one C", "note": "With the defect in charge +1, the passivant has left the defect's own atoms, and bonds to H183; the named bond is still whole, and another has broken; the stack's own bond C169–H183 has broken.", "HSE06": 1.02, "r²SCAN": 0.98, "PBEsol": 0.86}, {"member": "one of the stack's own C–C bonds, with H, 0.2 Å into the 4H-SiC from interface 1: C153, 2.6 Å from the defect's centre, with bonds to three Si and one C", "note": "With the defect in charge +1, the passivant has left the defect's own atoms, and bonds to O233.", "HSE06": 0.43, "r²SCAN": 0.42, "PBEsol": 0.39}, {"member": "one of the stack's own C–C bonds, with H, 0.2 Å into the 4H-SiC from interface 1: C155, 1.1 Å from the defect's centre, with bonds to three Si and one C", "note": "With the defect in charge +1, the passivant has left the defect's own atoms, and bonds to O233.", "HSE06": 0.65, "r²SCAN": 0.64, "PBEsol": 0.6}, {"member": "one of the stack's own C–C bonds, with H, 0.2 Å into the 4H-SiC from interface 1: C169, 1.5 Å from the defect's centre, with bonds to three C and one H", "note": "With the defect in charge +1, the passivant has left the defect's own atoms, and bonds to O233.", "HSE06": 0.54, "r²SCAN": 0.53, "PBEsol": 0.49}, {"member": "one of the stack's own C–C bonds, with NH, 0.1 Å into the 4H-SiC from interface 1: C155, 1.5 Å from the defect's centre, with bonds to three Si and one C", "note": "With the defect in charge +1, the named bond is still whole, and another has broken; the stack's own bond C169–H183 has broken.", "HSE06": 1.0, "r²SCAN": 1.0}], "agreement": {"margin": 0.1, "all methods": {"on_each_member's_sign": {"agree": 5, "disagree": 0}, "on_each_pair's_order": {"agree": 8, "disagree": 0, "too_close_to_tell": 2}}, "r²SCAN against HSE06": {"on_each_member's_sign": {"agree": 5, "disagree": 0}, "on_each_pair's_order": {"agree": 9, "disagree": 0, "too_close_to_tell": 1}, "mean_difference": -0.014, "mean_absolute_difference_as_percent_of_the_mean_size": 1.9, "mean_absolute_difference_in_changes_between_members_as_percent_of_their_mean_size": 4.9}, "PBEsol against HSE06": {"on_each_member's_sign": {"agree": 4, "disagree": 0}, "on_each_pair's_order": {"agree": 5, "disagree": 0, "too_close_to_tell": 1}, "mean_difference": -0.075, "mean_absolute_difference_as_percent_of_the_mean_size": 11.4, "mean_absolute_difference_in_changes_between_members_as_percent_of_their_mean_size": 19.1}}}, {"quantity": "the change that the defect makes in an atom's C 1s binding energy, in eV, with the defect in charge −1", "methods_and_checks": ["XPS binding energies by ΔSCF in VASP 6.6.1, with plane waves to 420 eV and PAW potentials, in the screened hybrid HSE06, the meta-GGA r²SCAN and the GGA PBEsol, each self-consistent. A binding energy is the total energy with one core electron taken from one atom, less the ground state's, with the atoms held. The valence electrons relax about the hole. The hole is spherical and has no spin, and the other core electrons are frozen, so there are no multiplets, spin–orbit splittings, satellites or widths. The structures were relaxed beforehand in our DFT code's HSE06. The runs have the one k-point (¼, ¼, ¼). The electron leaves the cell, and the hole's periodic images are removed by this study's own solution of Komsa and Pasquarello's model, with the layers' calculated optical permittivities. That leaves a lone hole at its nearest interface, with the thick layer on each side going on for ever, and with any layer of under 8.5 Å between them as it is. No layer has free carriers. The defect has the lowest form that a search found near its site, from starts that were built by rule or proposed by learned potentials. It's named as it was built, and its bonds show what it became. Only a few of the added and near atoms have a hole. Most near ones were picked for a bond to an added atom or for the largest change of their potential in our DFT code, so they aren't typical. Each charge has the spin that a search for lower electronic states found in our DFT code, and keeps it with the hole. Of the charges that stayed at the defect, those given are up to three that HSE06 has lowest as the Fermi level crosses the gap of 4H-SiC, with the one at its top, and the neutral one of a bare O vacancy. None under −4 was tried, and those over +4 only for some impurities and added protons. The defect's own images are removed by that model too, with static permittivities, and its cell is lined up with the clean stack at the far atoms. Each binding energy is calculated as a difference from the same line in a gas, and put on an absolute scale by the measured C 1s at 290.91 eV in CH₄ (as given in Huang, J. Chem. Theory Comput., 20, 7990, 2024). A shift uses no measured value. The valence edge of 4H-SiC is its bulk's, at the layer's middle in the clean stack, in each functional's own bands, and a crystal's includes spin–orbit coupling. Its distance from this cell's last filled level is our DFT code's, with r²SCAN's for PBEsol. A measurement from the Fermi level is higher by that level's height over the edge. Against measurements, this study's HSE06 values (r²SCAN's at metals) were off on average by 0.32 eV (28.4%) in 55 shifts of atoms at interfaces or defects (with the right sign in 50 of the 51 of 0.3 eV or more), 0.33 eV (12.1%) in 16 shifts between layers (with the right sign in 16 of the 16 of 0.3 eV or more) and 0.42 eV (42% of a typical shift of 1 eV) in 38 lines counted from another element's or from a metal's Fermi level. Our marks are 25% with nine right signs in ten for each of the first two groups, and 0.5 eV for the third. By those, the first misses. Without GeO₂'s values, whose miss led us to change Ge's PAW file, the first group was 0.29 eV (26.6%) off, and the first misses. 49 more measured values have no calculated one. A measured peak's assignment to a bonding is itself often inferred, and some were measured on another shell, as Ga's and Ge's 3d. As a test of the frozen core, HSE06's shifts between gas molecules were set against all-electron ΔSCF in PySCF: C 1s was, on average over 6 shifts, 0.09 eV (2%) off, mostly too large. Each value is one atom's, in one small model, and atoms of one bonding differ by a few tenths of an eV in a glass. The core is frozen but for the hole."], "members": [{"member": "one of the stack's own C–C bonds, with F, 0.2 Å into the 4H-SiC from interface 1: C155, 1.7 Å from the defect's centre, with bonds to three Si and one C", "note": "With the defect in charge −1, the passivant has left the defect's own atoms, and bonds to Si205.", "HSE06": -0.46, "r²SCAN": -0.45, "PBEsol": -0.42}, {"member": "one of the stack's own C–C bonds, with F, 0.2 Å into the 4H-SiC from interface 1: C169, 0.9 Å from the defect's centre, with bonds to three C and one H", "note": "With the defect in charge −1, the passivant has left the defect's own atoms, and bonds to Si205.", "HSE06": -0.61, "r²SCAN": -0.61, "PBEsol": -0.57}, {"member": "one of the stack's own C–C bonds, with H, 0.5 Å into the 4H-SiC from interface 1: C153, 3.2 Å from the defect's centre, with bonds to three Si", "note": "With the defect in charge −1, the named bond is still whole, and another has broken.", "HSE06": -3.17, "r²SCAN": -3.1, "PBEsol": -2.89}, {"member": "one of the stack's own C–C bonds, with H, 0.5 Å into the 4H-SiC from interface 1: C155, 1.2 Å from the defect's centre, with bonds to three Si and one C", "note": "With the defect in charge −1, the named bond is still whole, and another has broken.", "HSE06": -0.69, "r²SCAN": -0.66, "PBEsol": -0.62}, {"member": "one of the stack's own C–C bonds, with H, 0.5 Å into the 4H-SiC from interface 1: C169, bonded to the added H, with bonds to two C and two H", "note": "With the defect in charge −1, the named bond is still whole, and another has broken.", "HSE06": -1.86, "r²SCAN": -1.79, "PBEsol": -1.74}], "agreement": {"margin": 0.1, "all methods": {"on_each_member's_sign": {"agree": 5, "disagree": 0}, "on_each_pair's_order": {"agree": 9, "disagree": 0, "too_close_to_tell": 1}}, "r²SCAN against HSE06": {"on_each_member's_sign": {"agree": 5, "disagree": 0}, "on_each_pair's_order": {"agree": 9, "disagree": 0, "too_close_to_tell": 1}, "mean_difference": 0.036, "mean_absolute_difference_as_percent_of_the_mean_size": 2.7, "mean_absolute_difference_in_changes_between_members_as_percent_of_their_mean_size": 3.0}, "PBEsol against HSE06": {"on_each_member's_sign": {"agree": 5, "disagree": 0}, "on_each_pair's_order": {"agree": 9, "disagree": 0, "too_close_to_tell": 1}, "mean_difference": 0.11, "mean_absolute_difference_as_percent_of_the_mean_size": 8.1, "mean_absolute_difference_in_changes_between_members_as_percent_of_their_mean_size": 8.4}}}]}